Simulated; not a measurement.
{"formula": "Ba4Mg3Ga", "space_group": "P4/mmm", "property": "relaxed structure and formation energy", "method": {"name": "r²SCAN", "program": "dft", "known_error": "On alloys and other crystals with few anions or none in our tests, it missed measured formation enthalpies by 0.05 eV per atom and volumes by 1.5% on average. Its competing phases and elements may have used any of our builds. Put on one zero, their energies agreed within 0.13 meV per atom in nine of ten, but about one magnetic run in fifty ended in another state."}, "notes": ["A learned potential took the relaxation's first steps, and DFT finished it. No distortion of lower symmetry was looked for, except any that an order of spins or orbitals brings, so the crystal may be unstable against one.", "The hull is built from a list of measured and predicted phases of these elements, in the same method. Most of those were relaxed by a learned potential and then loosely by DFT, which in a few left the potential's cell as it was.", "The states at the Fermi level are averaged over about 0.1 eV.", "A label such as Ba1 counts that element's sites, in the structure's order.", "The formation energy is relative to bcc Ba, hcp Mg and α-Ga.", "Our list of phases has no other structure of this formula, so none was compared."], "values": {"formation_energy_eV_per_atom": -0.129, "energy_above_hull_meV_per_atom": 57, "cohesive_energy_eV_per_atom": 2.14, "band_gap_eV": 0.0, "states_at_fermi_level_per_eV_per_atom": 0.78, "unenhanced_sommerfeld_coefficient_mJ_per_K2_per_mol_of_atoms": 1.83, "density_g_per_cm3": 3.63, "volume_Å3_per_atom": 39.58, "magnetic_order": "none", "dimensions_of_bonding": 3, "is_polar": false, "nearest_neighbours_Å": {"Ba–Ga": 3.55, "Ba–Mg": 3.75}, "neighbours": {"Ba1": "8 Mg (4 at 3.75 and 4 at 3.77 Å) and 4 Ba at 4.24 Å", "Ba2": "4 Ga at 3.55 Å, 4 Mg at 3.81 Å and 5 Ba (1 at 3.82 and 4 at 4.24 Å)", "Mg1": "8 Ba at 3.77 Å", "Mg2": "8 Ba (4 at 3.75 and 4 at 3.81 Å)", "Ga": "8 Ba at 3.55 Å [cube]"}, "lowest_mixture_of_other_formulas": [{"formula": "Ba2MgGa", "space_group": "Cmcm", "share_of_atoms": 0.5, "formation_energy_eV_per_atom": -0.299, "structure_is_from": "Alexandria"}, {"formula": "BaMg2", "space_group": "P6_3/mmc", "share_of_atoms": 0.375, "formation_energy_eV_per_atom": -0.097, "structure_is_from": "the Materials Project"}, {"formula": "Ba", "share_of_atoms": 0.125}], "energy_above_that_mixture_meV_per_atom": 57}, "structure": {"cell": {"a": 4.237, "c": 17.638}, "sites": [["Ba", "2g", 0, 0, 0.1301], ["Ba", "2g", 0, 0, 0.3916], ["Mg", "1c", 0.5, 0.5, 0], ["Mg", "2h", 0.5, 0.5, 0.2581], ["Ga", "1d", 0.5, 0.5, 0.5]], "relaxed_in": "r²SCAN", "before_relaxation": {"source": "a calculated one from the Alexandria database", "space_group": "P4/mmm", "cell": {"a": 4.218, "c": 17.759}, "sites": [["Ba", "2g", 0, 0, 0.1298], ["Ba", "2g", 0, 0, 0.389], ["Mg", "1c", 0.5, 0.5, 0], ["Mg", "2h", 0.5, 0.5, 0.2566], ["Ga", "1d", 0.5, 0.5, 0.5]]}}, "notes_on_the_results": {"notes": ["The relaxed crystal is itself among the listed phases, one from Alexandria.", "No moments survive from a start with parallel spins. The first, coarse run had moments, which died in the relaxation."]}, "run_times": {"relaxation_and_ground_state": ["The learned potential PET-MAD, first guess at the structure, which DFT may not use (8 atoms): 10 s on 4 vCPUs (Intel Xeon).", "r²SCAN single point, 3 runs (8 atoms): from 9 s (98 k-points, light settings) to 17 s (98 k-points, spin-polarised, light settings) on 4 vCPUs (AMD EPYC), summing to 41 s.", "r²SCAN relaxation, 3 runs (8 atoms, 4 steps): from 12 s (256 k-points) to 21 s (243 k-points, spin-polarised) on 16 vCPUs (AMD EPYC), summing to 48 s.", "r²SCAN single point with band energies (8 atoms, 243 k-points, bands at 100 k-points): 9 s on 16 vCPUs (AMD EPYC).", "Together these used 19 vCPU-minutes."]}}